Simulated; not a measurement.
{"formula": "Ho2Be2SiO7", "space_group": "P-42_1m", "property": "infrared spectrum", "method": {"name": "r²SCAN, from the harmonic vibrations at Γ and the Born charges", "program": "our DFT code", "known_error": "In our tests of r²SCAN on 200 measured infrared and Raman lines of 41 crystals, half of the frequencies were within 1.6% and nine in ten within 7%, soft ones worst, but no intensity was compared with a measurement; none of those tests used our PAW files with 4f in the core."}, "notes": ["By symmetry, the optical modes are 10A1 + 7B1, seen in Raman spectra alone; 10B2 + 18E, seen in both Raman and infrared spectra; and 6A2, seen in neither.", "Only a few kinds of bond are examined in naming a mode's motion, so it may also stretch others.", "The lines are at their harmonic, transverse frequencies. Stability away from Γ wasn't calculated. Intensities are areas, averaged over directions and for a mole of the formula as it's written. A relative one has the largest as 100, and is null where symmetry forbids the line. Brackets give the direction of the field that is absorbed. Only the main shares of the kinetic energy are given.", "The remaining notes are on the crystal's structure and ground state.", "Ho is calculated as trivalent, with its 4f electrons held in the core, so their moment and levels are left out. Its PAW file is pslibrary's, regenerated with an added f projector that was set by agreement with VASP.", "The gap in r²SCAN is usually too narrow, but the 4f levels that are left out, above all Pr's and Tb's, can really lie inside a wide gap, and make the real one narrower still."], "caution": "Some of these results are doubtful; see the notes after them.", "values": {"infrared_active_lines": 28, "strongest_line_cm-1": 929, "its_intensity_km_per_mol": 1611, "total_intensity_km_per_mol": 9340, "highest_polar_longitudinal_frequency_cm-1": 1108, "lines": [{"frequency_cm-1": 88, "symmetry": "B1", "relative_intensity": null, "raman_active": true, "kinetic_energy": "Ho 96%"}, {"frequency_cm-1": 90, "symmetry": "E (⊥ c)", "relative_intensity": 0, "raman_active": true, "kinetic_energy": "Ho 84%"}, {"frequency_cm-1": 115, "symmetry": "A1", "relative_intensity": null, "raman_active": true, "kinetic_energy": "Ho 99%"}, {"frequency_cm-1": 116, "symmetry": "A2", "relative_intensity": null, "raman_active": false, "kinetic_energy": "Ho 89%"}, {"frequency_cm-1": 144, "symmetry": "E (⊥ c)", "relative_intensity": 0, "raman_active": true, "kinetic_energy": "Ho 92%"}, {"frequency_cm-1": 157, "symmetry": "A1", "relative_intensity": null, "raman_active": true, "kinetic_energy": "Ho 92%"}, {"frequency_cm-1": 181, "symmetry": "E (⊥ c)", "relative_intensity": 40, "raman_active": true, "kinetic_energy": "O 53%, Ho 27%"}, {"frequency_cm-1": 206, "symmetry": "B2 (∥ c)", "relative_intensity": 5, "raman_active": true, "kinetic_energy": "Ho 87%"}, {"frequency_cm-1": 236, "symmetry": "B2 (∥ c)", "relative_intensity": 24, "raman_active": true, "kinetic_energy": "O 48%, Ho 37%"}, {"frequency_cm-1": 237, "symmetry": "E (⊥ c)", "relative_intensity": 4, "raman_active": true, "kinetic_energy": "O 62%, Ho 22%"}, {"frequency_cm-1": 242, "symmetry": "B1", "relative_intensity": null, "raman_active": true, "kinetic_energy": "O 63%, Si 34%"}, {"frequency_cm-1": 265, "symmetry": "A2", "relative_intensity": null, "raman_active": false, "kinetic_energy": "O 83%"}, {"frequency_cm-1": 280, "symmetry": "E (⊥ c)", "relative_intensity": 12, "raman_active": true, "kinetic_energy": "O 80%"}, {"frequency_cm-1": 288, "symmetry": "A1", "relative_intensity": null, "raman_active": true, "kinetic_energy": "O 90%"}, {"frequency_cm-1": 297, "symmetry": "E (⊥ c)", "relative_intensity": 12, "raman_active": true, "kinetic_energy": "O 93%"}, {"frequency_cm-1": 307, "symmetry": "B1", "relative_intensity": null, "raman_active": true, "kinetic_energy": "O 91%"}, {"frequency_cm-1": 324, "symmetry": "A2", "relative_intensity": null, "raman_active": false, "kinetic_energy": "O 96%"}, {"frequency_cm-1": 346, "symmetry": "E (⊥ c)", "relative_intensity": 9, "raman_active": true, "kinetic_energy": "O 91%"}, {"frequency_cm-1": 348, "symmetry": "A1", "relative_intensity": null, "raman_active": true, "kinetic_energy": "O 84%, Be 15%"}, {"frequency_cm-1": 374, "symmetry": "A1", "relative_intensity": null, "raman_active": true, "kinetic_energy": "O 96%"}, {"frequency_cm-1": 383, "symmetry": "B2 (∥ c)", "relative_intensity": 18, "raman_active": true, "kinetic_energy": "O 67%, Si 17%"}, {"frequency_cm-1": 387, "symmetry": "E (⊥ c)", "relative_intensity": 26, "raman_active": true, "kinetic_energy": "O 89%"}, {"frequency_cm-1": 400, "symmetry": "B1", "relative_intensity": null, "raman_active": true, "kinetic_energy": "O 86%"}, {"frequency_cm-1": 411, "symmetry": "E (⊥ c)", "relative_intensity": 0, "raman_active": true, "kinetic_energy": "O 68%, Si 27%"}, {"frequency_cm-1": 431, "symmetry": "B2 (∥ c)", "relative_intensity": 0, "raman_active": true, "kinetic_energy": "O 93%"}, {"frequency_cm-1": 467, "symmetry": "E (⊥ c)", "relative_intensity": 21, "raman_active": true, "kinetic_energy": "O 70%, Si 16%"}, {"frequency_cm-1": 468, "symmetry": "B2 (∥ c)", "relative_intensity": 0, "raman_active": true, "kinetic_energy": "O 83%, Be 16%"}, {"frequency_cm-1": 488, "symmetry": "A2", "relative_intensity": null, "raman_active": false, "kinetic_energy": "O 97%"}, {"frequency_cm-1": 495, "symmetry": "E (⊥ c)", "relative_intensity": 17, "raman_active": true, "kinetic_energy": "O 83%"}, {"frequency_cm-1": 505, "symmetry": "A1", "relative_intensity": null, "raman_active": true, "kinetic_energy": "O 98%"}, {"frequency_cm-1": 529, "symmetry": "B1", "relative_intensity": null, "raman_active": true, "kinetic_energy": "O 70%, Be 22%"}, {"frequency_cm-1": 563, "symmetry": "B2 (∥ c)", "relative_intensity": 1, "raman_active": true, "kinetic_energy": "O 80%, Si 18%"}, {"frequency_cm-1": 575, "symmetry": "E (⊥ c)", "relative_intensity": 0, "raman_active": true, "kinetic_energy": "O 74%, Si 15%"}, {"frequency_cm-1": 587, "symmetry": "E (⊥ c)", "relative_intensity": 76, "raman_active": true, "kinetic_energy": "O 55%, Be 45%", "motion": "stretches Be–O"}, {"frequency_cm-1": 648, "symmetry": "B2 (∥ c)", "relative_intensity": 2, "raman_active": true, "kinetic_energy": "O 96%"}, {"frequency_cm-1": 648, "symmetry": "A1", "relative_intensity": null, "raman_active": true, "kinetic_energy": "O 94%"}, {"frequency_cm-1": 649, "symmetry": "B1", "relative_intensity": null, "raman_active": true, "kinetic_energy": "Be 65%, O 26%", "motion": "stretches Be–O"}, {"frequency_cm-1": 650, "symmetry": "A2", "relative_intensity": null, "raman_active": false, "kinetic_energy": "Be 73%, O 26%", "motion": "stretches Be–O"}, {"frequency_cm-1": 692, "symmetry": "E (⊥ c)", "relative_intensity": 30, "raman_active": true, "kinetic_energy": "Be 57%, O 39%", "motion": "stretches Be–O"}, {"frequency_cm-1": 765, "symmetry": "A1", "relative_intensity": null, "raman_active": true, "kinetic_energy": "Be 78%, O 22%", "motion": "stretches Be–O"}, {"frequency_cm-1": 785, "symmetry": "E (⊥ c)", "relative_intensity": 12, "raman_active": true, "kinetic_energy": "Be 59%, O 40%", "motion": "stretches Be–O"}, {"frequency_cm-1": 803, "symmetry": "B2 (∥ c)", "relative_intensity": 42, "raman_active": true, "kinetic_energy": "Be 76%, O 23%", "motion": "stretches Be–O"}, {"frequency_cm-1": 887, "symmetry": "A1", "relative_intensity": null, "raman_active": true, "kinetic_energy": "Be 60%, O 40%", "motion": "stretches Be–O"}, {"frequency_cm-1": 908, "symmetry": "B2 (∥ c)", "relative_intensity": 27, "raman_active": true, "kinetic_energy": "Be 80%, O 18%", "motion": "stretches Be–O"}, {"frequency_cm-1": 912, "symmetry": "A2", "relative_intensity": null, "raman_active": false, "kinetic_energy": "O 87%", "motion": "stretches Si–O and Be–O"}, {"frequency_cm-1": 928, "symmetry": "B1", "relative_intensity": null, "raman_active": true, "kinetic_energy": "O 61%, Si 39%", "motion": "stretches Si–O"}, {"frequency_cm-1": 929, "symmetry": "E (⊥ c)", "relative_intensity": 100, "raman_active": true, "kinetic_energy": "O 52%, Si 26%, Be 23%", "motion": "stretches Si–O and Be–O"}, {"frequency_cm-1": 929, "symmetry": "A1", "relative_intensity": null, "raman_active": true, "kinetic_energy": "O 68%, Be 32%"}, {"frequency_cm-1": 930, "symmetry": "E (⊥ c)", "relative_intensity": 10, "raman_active": true, "kinetic_energy": "O 52%, Si 29%, Be 19%", "motion": "stretches Si–O"}, {"frequency_cm-1": 982, "symmetry": "B2 (∥ c)", "relative_intensity": 84, "raman_active": true, "kinetic_energy": "O 59%, Si 33%", "motion": "stretches Si–O"}, {"frequency_cm-1": 1030, "symmetry": "E (⊥ c)", "relative_intensity": 6, "raman_active": true, "kinetic_energy": "O 58%, Si 22%, Be 19%", "motion": "stretches Si–O and Be–O"}]}, "structure": {"cell": {"a": 7.25, "c": 4.73}, "sites": [["Ho", "4e", 0.1586, 0.6586, 0.4923], ["Be", "4e", 0.3628, 0.8628, 0.0415], ["Si", "2a", 0, 0, 0], ["O", "2c", 0, 0.5, 0.8172], ["O", "4e", 0.3585, 0.8585, 0.7079], ["O", "8f", 0.0818, 0.1623, 0.7984]], "relaxed_in": "r²SCAN", "starting_structure": "a measured one from the Crystallography Open Database"}, "ground_state": {"method": "r²SCAN", "program": "our DFT code", "energy_above_hull_meV_per_atom": 0, "magnetic_order_without_4f_moments": "none"}, "notes_on_the_results": {"notes": ["The second strongest line, at 982 cm⁻¹, is 84% as strong as the strongest, so a small error could make them change places.", "The Born charges, as means over directions and each element's atoms, are 3.71 for Ho, 1.80 for Be, 3.37 for Si and −2.06 for O. A line's dipole needn't follow from the mean Born charges, since their principal values run from −2.46 to −1.63 for O."]}, "run_times": {"this_property": ["Our DFT code, r²SCAN DFPT Γ-point phonons, permittivity and Born charges with their ground state (24 atoms, 48 k-points): 5.8 min on 16 vCPUs (Intel Xeon)."]}}